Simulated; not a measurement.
{"property": "formation energy and charge levels of a defect in a 2D semiconductor or insulator", "host": "monolayer GeS (puckered)", "formula": "GeS", "defect": "an adatom of Bi", "symbol": "Bi_ad", "series": ["Adatoms on monolayer GeS, with what is put in changing", "Monolayers with Bi as an adatom, with the host changing"], "method": "Plane-wave PAW DFT in our DFT code, on a free-standing monolayer that repeats only in its plane, with no symmetry and no vibrations. r²SCAN+rVV10 made 105 rough relaxations in a cell of 48 sites at one k-point, from different sites, remade bonds, random moves and net spins, and from the lowest neutral shapes among 120 relaxations in a learned potential. The search had no starts from the learned potential PET-MAD. In 3,051 other cases its starts gave a neutral form over 0.1 eV (4% of a typical gap) below the other first starts' in 1.0%, and such a form of another defect in 2.4%. That test covered only neutral states. r²SCAN+rVV10 relaxed the lowest few at each charge in the main cell of 100 sites at Γ, and HSE06, which has no dispersion here, relaxed the lowest few of those, and each charge's shape at the next. r²SCAN+rVV10 also tried HSE06's lowest. rev-vdW-DF2 relaxed only r²SCAN+rVV10's lowest, or failing that HSE06's. Each of these three functionals has its own lattice, which is held. Forces were brought under 0.025 eV/Å. The charges from −2 to +2 were tried. The screened hybrid is a single point on HSE06's structure. It is r²SCAN with a share of exact exchange that follows the sheet's calculated screening, from 12% at short range to 100% at long range. Spin–orbit coupling is only in the values that name it, which are single points with any moment along the normal. Each listed charge's lowest state in the main cell was tested by our DFT code's search for lower electronic states. A charged cell is corrected to a lone defect by our own form of the dielectric-slab correction (after Komsa and others, Phys. Rev. X 4, 031044), with r²SCAN+rVV10's static polarisabilities and the far atoms' potentials. The large cell has 196 sites.", "lab_check_and_known_error": "This kind missed its lab check for levels, sites and ionisation energies, and passed it for the type of doping. The levels were measured by tunnelling in Mo and W dichalcogenides on substrates, while these sheets are free, and are themselves uncertain by 0.1 to 0.35 eV. With spin–orbit shifts added, HSE06's one-electron levels missed 21 measured depths by 0.30 eV on average (14% of the gap, against a mark of 10%), mostly by being shallower, and ordered 87% of clearly different pairs rightly. Its charge transition levels missed 12 by 0.29 eV (15%), the screened hybrid's by 0.27 (14%), and both ordered only 55% rightly. HSE06 had the measured type of doping in 24 of 26 cases, and the site, shape or spin in 10 of 14, some of them measured on thicker crystals, and two hosts' ionisation energies missed by 3% on average. Before doubtful measurements were set aside those were 25 of 29, 10 of 15 and, for three hosts, 6%. No formation energy was checked against a measurement. In r²SCAN+rVV10, and mostly in Mo and W dichalcogenides, a cell about twice as large moved formation energies and levels by 0.02 eV on average (under 1% of the mean energy or gap), though a shallow carrier's can move by 0.2. In that functional VASP repeated 49 formation energies to 0.02 eV on average (0.7% of their mean size), and 99 levels to under 0.01 eV (0.3% of the gap). In 59 cases from across this kind, a search with three times the starts found an HSE06 state that was over 0.1 eV lower (4% of a typical gap) at 10 of 195 charges, by up to 0.85 eV, though at none in a Mo or W dichalcogenide.", "definitions": "A defect counts as named while its guests stay near their sites and no other atom leaves its own by most of a bond. Other defects of the same atoms, such as swaps, weren't searched in full. Charge transition levels are thermodynamic, between the lowest shapes and spins found at each charge, and include the weakly screened energy of charging a sheet in vacuum. Of the band gaps, only the screened hybrid's and G₀W₀'s have that energy too, so a level just beyond another method's edge (a negative depth) can be inside a free sheet's gap. The screened hybrid's depths can be a few tenths of an eV too large, as its gap is mostly wider than G₀W₀'s and lacks spin–orbit coupling. A substrate or a dielectric would narrow the gap, and make donors and acceptors shallower. A carrier spreads over the cell if its mean weight on the outer half of the atoms is over 60% of that on all. A charge that is only such a carrier isn't counted, and a method that doesn't hold a charge has no value for its levels. A defect that is positive at mid-gap acts as a donor, and one that is negative as an acceptor, while a neutral one may still be a deep trap. There two charges are given where a level lies within 0.1 eV, and a neutral defect's spread carrier counts as given up. The screening length is 2π times the in-plane polarisability. One-electron levels are Kohn–Sham eigenvalues above that method's valence band, aligned by the far atoms with no charge correction. They're among the ten bands on either side of the last filled one, less those that spread over the cell. Without spin or spin–orbit coupling each holds two electrons. HSE06's solid reservoirs have r²SCAN+rVV10's cells, which are scaled to its own minimum unless they hold layers, chains or molecules. In a limit that is rich in one of the host's elements, the monolayer sets the other's, and no further compound is considered. A method in which the monolayer is unstable against its elements has no such limits. Heights count from the bent sheet, and nearest atoms are in Å from the defect's middle, with z along the normal. Moments are Hirshfeld's. A small v is a vacancy.", "notes": ["In r²SCAN+rVV10 the level to the charge -2 lies well inside the conduction band, and isn't listed.", "In the screened hybrid the charge +2 is stable over less than 0.15 eV, which is within the method's error."], "host_values": {"lattice_constants_Å": {"HSE06": [3.543, 4.653], "r²SCAN+rVV10": [3.533, 4.606], "rev-vdW-DF2": [3.67, 4.376]}, "bonds_in_HSE06_Å": {"Ge–S": [2.4, 2.41]}, "band_gap_eV": {"HSE06": 2.46, "screened hybrid": 3.46, "r²SCAN+rVV10": 1.98, "rev-vdW-DF2": 1.65, "r²SCAN+rVV10 with spin–orbit coupling": 1.96, "G₀W₀ from r²SCAN, on HSE06's structure": 3.44}, "valence_band_from_the_vacuum_eV": {"HSE06": -5.59, "screened hybrid": -6.14, "r²SCAN+rVV10": -5.34, "rev-vdW-DF2": -5.16, "r²SCAN+rVV10 with spin–orbit coupling": -5.34}, "static_screening_length_in_r²SCAN+rVV10_Å": 34.8, "carriers_trapped_by_the_perfect_sheet": {"about": "In the same cells and methods, the sheet with no defect was searched for a pair of holes or of electrons that traps itself, from joined atoms and broken bonds, and in HSE06 for a single carrier, from a few distortions. A positive depth means that they are lower trapped than in the band, and a negative one that the state is metastable. No barrier to trapping was calculated, and none of this was checked against a measurement.", "states": [{"carriers": "an electron", "structure_in_HSE06": "No bond is made or broken. The sheet bends by 0.1 Å across the cell. The largest moment is 0.28 μB, on Ge.", "transition": "(0/-1)", "below_the_conduction_band_eV": {"HSE06": -0.33, "screened hybrid": 0.19}}, {"carriers": "two electrons", "structure_in_HSE06": "One S lies 0.87 Å outwards and 0.64 Å sideways from a site of S, with 2 Ge at 2.31 Å. From it, that site's other neighbours are 1 Ge at 3.06 Å. Of the host's atoms, these have drawn apart: Ge–S from 2.41 to 3.12 Å and Ge–S from 2.41 to 3.13 Å. The sheet bends by 0.4 Å across the cell.", "transition": "(0/-2)", "below_the_conduction_band_eV": {"HSE06": -0.29, "screened hybrid": 0.2, "r²SCAN+rVV10": -0.5}}, {"carriers": "a hole", "structure_in_HSE06": "No bond is made or broken. The sheet bends by 0.2 Å across the cell. The largest moment is 0.40 μB, on Ge.", "transition": "(+1/0)", "above_the_valence_band_eV": {"HSE06": -0.45, "screened hybrid": 0.01}}, {"carriers": "two holes", "structure_in_HSE06": "One S lies 0.40 Å outwards and 1.13 Å sideways from a site of S, with 3 Ge at 2.27, 2.50 and 2.58 Å. From it, that site's other neighbours are 1 Ge at 4.03 Å. The sheet bends by 0.5 Å across the cell.", "transition": "(+2/0)", "above_the_valence_band_eV": {"HSE06": -0.61, "screened hybrid": -0.24, "r²SCAN+rVV10": -0.97}}]}, "formation_energy_eV_per_formula_unit": {"HSE06": -0.44, "r²SCAN+rVV10": -0.32, "rev-vdW-DF2": -0.46}}, "formation_energy_when_neutral_eV": {"caution": "Some of these results are doubtful; see the notes after them.", "from solid Bi (R-3m)": {"HSE06": 1.8, "r²SCAN+rVV10": 1.88, "rev-vdW-DF2": 2.0, "r²SCAN+rVV10 in the large cell": 1.89}, "notes_on_the_results": {"caution": ["In HSE06 the neutral adatom has moved one of the sheet's atoms 1.3 Å off its site, so this isn't a plain adatom's value."]}}, "energy_released_as_the_free_neutral_atom_joins_the_sheet_eV": {"HSE06": 0.49, "r²SCAN+rVV10": 0.66, "rev-vdW-DF2": 0.78, "r²SCAN+rVV10 in the large cell": 0.65}, "charge_with_the_Fermi_level_at_mid_gap": {"HSE06": "0", "screened hybrid": "0", "r²SCAN+rVV10": "0", "rev-vdW-DF2": "+1 or 0"}, "charges_stable_within_the_gap": {"HSE06": [1, 0, -1], "screened hybrid": [2, 1, 0, -1]}, "charge_transition_levels": [{"transition": "(+2/+1)", "from_the_vacuum_eV": {"HSE06": -5.9, "screened hybrid": -5.96, "r²SCAN+rVV10": -5.89, "rev-vdW-DF2": -5.78, "r²SCAN+rVV10 with spin–orbit coupling": -6.06, "r²SCAN+rVV10 in the large cell": -5.9}, "above_the_valence_band_eV": {"HSE06": -0.31, "screened hybrid": 0.19, "r²SCAN+rVV10": -0.56, "rev-vdW-DF2": -0.63, "r²SCAN+rVV10 with spin–orbit coupling": -0.73, "r²SCAN+rVV10 in the large cell": -0.56}, "below_the_conduction_band_eV": {"HSE06": 2.77, "screened hybrid": 3.27, "r²SCAN+rVV10": 2.54, "rev-vdW-DF2": 2.28, "r²SCAN+rVV10 with spin–orbit coupling": 2.68, "r²SCAN+rVV10 in the large cell": 2.54}, "notes_on_the_results": {"caution": ["In HSE06 and the screened hybrid the perfect sheet's own level for trapped holes is deeper than this one or within 0.2 eV of it, so in this step the defect holds them little better, if at all."]}}, {"transition": "(+1/0)", "caution": "Some of these results are doubtful; see the notes after them.", "from_the_vacuum_eV": {"HSE06": -4.54, "screened hybrid": -4.71, "r²SCAN+rVV10": -4.62, "rev-vdW-DF2": -4.37, "r²SCAN+rVV10 with spin–orbit coupling": -4.56, "r²SCAN+rVV10 in the large cell": -4.61}, "above_the_valence_band_eV": {"HSE06": 1.05, "screened hybrid": 1.43, "r²SCAN+rVV10": 0.71, "rev-vdW-DF2": 0.78, "r²SCAN+rVV10 with spin–orbit coupling": 0.78, "r²SCAN+rVV10 in the large cell": 0.72}, "below_the_conduction_band_eV": {"HSE06": 1.4, "screened hybrid": 2.03, "r²SCAN+rVV10": 1.27, "rev-vdW-DF2": 0.87, "r²SCAN+rVV10 with spin–orbit coupling": 1.18, "r²SCAN+rVV10 in the large cell": 1.26}, "notes_on_the_results": {"caution": ["In HSE06 the neutral adatom has moved one of the sheet's atoms 1.3 Å off its site, so this level may join two forms."]}}, {"transition": "(0/-1)", "caution": "Some of these results are doubtful; see the notes after them.", "from_the_vacuum_eV": {"HSE06": -3.87, "screened hybrid": -3.88, "r²SCAN+rVV10": -3.88, "rev-vdW-DF2": -3.9, "r²SCAN+rVV10 with spin–orbit coupling": -3.83, "r²SCAN+rVV10 in the large cell": -3.89}, "above_the_valence_band_eV": {"HSE06": 1.73, "screened hybrid": 2.27, "r²SCAN+rVV10": 1.46, "rev-vdW-DF2": 1.25, "r²SCAN+rVV10 with spin–orbit coupling": 1.51, "r²SCAN+rVV10 in the large cell": 1.45}, "below_the_conduction_band_eV": {"HSE06": 0.73, "screened hybrid": 1.19, "r²SCAN+rVV10": 0.52, "rev-vdW-DF2": 0.4, "r²SCAN+rVV10 with spin–orbit coupling": 0.45, "r²SCAN+rVV10 in the large cell": 0.53}, "notes_on_the_results": {"caution": ["In HSE06 the neutral adatom has moved one of the sheet's atoms 1.3 Å off its site, so this isn't a plain adatom's value."]}}], "agreement_of_the_methods": "HSE06, r²SCAN+rVV10 and rev-vdW-DF2 agree on the sign of the formation energy from the elements, and span 0.20 eV, or 10% of the largest. HSE06, screened hybrid, r²SCAN+rVV10 and rev-vdW-DF2 agree on its charge at mid-gap, though a level lies close to there. From the vacuum, the 4 functionals' (+2/+1) levels span 0.18 eV, or 7% of HSE06's gap. From the vacuum, the 4 functionals' (+1/0) levels span 0.34 eV, or 14% of HSE06's gap. From the vacuum, the 4 functionals' (0/-1) levels span 0.03 eV, or 1% of HSE06's gap.", "states": [{"charge": 2, "method": "HSE06", "net_spin_μB": 1, "structure": "One Bi lies 1.59 Å beyond the sheet's outer plane of atoms, bridging two atoms, with 1 S at 2.56 Å and 1 Ge at 2.75 Å.", "largest_moments_μB": ["Bi 0.66", "Ge 0.10", "S 0.07"], "Bader_charges_e": ["Bi +0.66"], "one_electron_levels_in_the_gap_eV": {"HSE06": ["1.82: up, empty, 38% on Ge, 31% on Bi, 31% on S", "2.09: up, empty, 35% on S, 33% on Bi, 32% on Ge", "2.39: up, empty, 67% on Ge, 32% on S", "1.05: down, empty, 51% on Bi, 25% on Ge, 24% on S", "1.95: down, empty, 41% on Ge, 31% on S, 28% on Bi", "2.22: down, empty, 35% on S, 33% on Ge, 32% on Bi", "2.40: down, empty, 67% on Ge, 32% on S"], "r²SCAN+rVV10 with spin–orbit coupling": ["0.36: empty", "1.35: empty", "1.40: empty", "1.70: empty", "1.77: empty", "1.86 (×2): empty"]}, "charge_correction_eV": 2.81, "nearest_atoms": ["Bi 0.00 0.00 2.79", "S -0.64 1.60 0.89", "Ge 0.93 -1.76 0.89", "Ge -2.48 -1.62 1.19", "S 2.84 1.56 0.96"]}, {"charge": 1, "method": "HSE06", "net_spin_μB": 0, "structure": "One Bi lies 1.61 Å beyond the sheet's outer plane of atoms, bridging two atoms, with 1 S at 2.60 Å and 1 Ge at 2.69 Å.", "Bader_charges_e": ["Bi +0.36"], "one_electron_levels_in_the_gap_eV": {"HSE06": ["0.48: filled, 52% on Bi, 24% on Ge, 24% on S", "2.15: empty, 45% on Ge, 32% on S, 24% on Bi", "2.44: empty, 44% on Ge, 37% on S, 20% on Bi"], "r²SCAN+rVV10 with spin–orbit coupling": ["0.28 (×2): filled", "1.63 (×2): empty"]}, "charge_correction_eV": 0.72, "nearest_atoms": ["Bi 0.00 0.00 2.90", "S -0.62 1.63 0.98", "Ge 0.86 -1.72 1.03", "Ge -2.58 -1.65 1.46", "S 2.86 1.56 0.95", "Ge 1.20 3.27 1.26", "S -0.81 -3.29 0.98"], "next_states_found": [{"higher_by_eV": {"HSE06": 0.17}, "net_spin_μB": 2, "structure": "One Bi lies 2.10 Å beyond the sheet's outer plane of atoms, leaning from its nearest atom, with 1 Ge at 2.70 Å."}]}, {"charge": 0, "method": "HSE06", "net_spin_μB": 1, "structure": "One Ge lies 0.96 Å outwards and 0.94 Å sideways from a site of Ge, with 2 S at 2.41 Å and 1 Bi at 2.86 Å. From it, that site's other neighbours are 1 S at 3.52 Å. One Bi lies 2.20 Å beyond the sheet's outer plane of atoms, bridging two atoms, with 2 Ge at 2.71 and 2.86 Å.", "largest_moments_μB": ["Bi 0.84"], "Bader_charges_e": ["Ge +0.65", "Bi +0.12"], "one_electron_levels_in_the_gap_eV": {"HSE06": ["0.02: up, filled, 37% on Ge, 32% on Bi, 31% on S", "0.13: up, filled, 62% on S, 37% on Ge", "2.36: up, empty, 41% on Ge, 35% on S, 23% on Bi", "0.12: down, filled, 55% on S, 37% on Ge, 8% on Bi", "0.16: down, filled, 38% on Ge, 35% on S, 27% on Bi", "1.60: down, empty, 62% on Bi, 22% on Ge, 15% on S", "2.44: down, empty, 52% on Ge, 35% on S, 13% on Bi"], "r²SCAN+rVV10 with spin–orbit coupling": ["0.12 (×2): filled", "0.35: filled", "1.13: empty", "1.88: empty"]}, "nearest_atoms": ["Ge 0.00 0.55 2.34", "Bi 0.01 -2.03 3.57", "S 0.00 2.17 -0.79", "S -1.93 -0.28 1.15", "S 1.93 -0.27 1.15", "Ge 0.00 -3.33 1.19", "Ge 3.53 1.53 1.32", "Ge -3.54 1.53 1.32", "S 1.78 4.53 0.99", "S -1.78 4.53 0.99"], "next_states_found": [{"higher_by_eV": {"HSE06": 0.05}, "net_spin_μB": 1, "structure": "One Bi lies 1.85 Å beyond the sheet's outer plane of atoms, bridging two atoms, with 2 Ge at 2.63 and 3.01 Å. Of the host's atoms, these have drawn apart: Ge–S from 2.41 to 3.00 Å. The sheet bends by 0.4 Å across the cell."}]}, {"charge": -1, "method": "HSE06", "net_spin_μB": 0, "structure": "One Ge lies 1.27 Å outwards and 1.27 Å sideways from a site of Ge, with 2 S at 2.44 Å and 1 Bi at 2.77 Å. From it, that site's other neighbours are 1 S at 4.17 Å. One Bi lies 2.31 Å beyond the sheet's outer plane of atoms, in line with a site of S on the sheet's far side along the normal, with 2 Ge at 2.61 and 2.77 Å. The sheet bends by 0.2 Å across the cell.", "Bader_charges_e": ["Ge +0.55", "Bi -0.20"], "one_electron_levels_in_the_gap_eV": {"HSE06": ["0.19: filled, 63% on S, 36% on Ge", "0.46: filled, 45% on Ge, 32% on Bi, 23% on S", "1.08: filled, 65% on Bi, 21% on Ge, 14% on S"], "r²SCAN+rVV10 with spin–orbit coupling": ["0.16 (×2): filled", "0.26 (×2): filled", "1.06 (×2): filled"]}, "charge_correction_eV": 0.71, "nearest_atoms": ["Ge 0.00 0.43 2.77", "Bi 0.00 -2.13 3.82", "S 0.00 2.43 -0.89", "S 1.91 -0.03 1.33", "S -1.91 -0.03 1.32", "Ge 0.00 -3.21 1.44", "Ge -3.49 1.76 1.45", "Ge 3.49 1.75 1.45", "S -1.77 4.77 1.01", "S 1.77 4.77 1.01", "Ge 1.75 -0.58 -0.96", "Ge -1.75 -0.58 -0.96"], "next_states_found": [{"higher_by_eV": {"HSE06": 0.03}, "net_spin_μB": 0, "structure": "One Bi lies 1.52 Å beyond the sheet's outer plane of atoms, with 1 S at 2.57 Å and 2 Ge at 2.89 Å. Of the host's atoms, these have drawn apart: Ge–S from 2.41 to 2.96 Å (×2). The sheet bends by 0.5 Å across the cell."}, {"higher_by_eV": {"HSE06": 0.39}, "net_spin_μB": 2, "structure": "One Ge lies 0.92 Å outwards and 0.80 Å sideways from a site of Ge, with 2 S at 2.43 Å and 1 Bi at 2.83 Å. From it, that site's other neighbours are 1 S at 3.54 Å. One Bi lies 2.78 Å beyond the sheet's outer plane of atoms, leaning from its nearest atom, with 1 Ge at 2.83 Å."}]}], "lowest_neutral_shapes_of_the_search": [{"method": "r²SCAN+rVV10, roughly, in the small cell", "above_the_lowest_eV": 0.0, "net_spin_μB": 1, "structure": "One Ge lies 0.90 Å outwards and 0.87 Å sideways from a site of Ge, with 2 S at 2.40 Å and 1 Bi at 2.87 Å. From it, that site's other neighbours are 1 S at 3.45 Å. One Bi lies 2.18 Å beyond the sheet's outer plane of atoms, bridging two atoms, with 2 Ge at 2.70 and 2.87 Å."}, {"method": "r²SCAN+rVV10, roughly, in the small cell", "above_the_lowest_eV": 0.13, "net_spin_μB": 1, "structure": "One Bi lies 1.52 Å beyond the sheet's outer plane of atoms, with 1 S at 2.56 Å and 2 Ge at 2.94 Å. The sheet bends by 0.2 Å across the cell."}, {"method": "r²SCAN+rVV10, roughly, in the small cell", "above_the_lowest_eV": 0.13, "net_spin_μB": 1, "structure": "One Bi lies 1.87 Å beyond the sheet's outer plane of atoms, with 2 Ge at 2.62 and 3.07 Å. Of the host's atoms, these have drawn apart: Ge–S from 2.41 to 2.89 Å. The sheet bends by 0.2 Å across the cell."}, {"method": "r²SCAN+rVV10, roughly, in the small cell", "above_the_lowest_eV": 0.15, "net_spin_μB": 1, "structure": "One Bi lies 2.01 Å beyond the sheet's outer plane of atoms, leaning from its nearest atom, with 1 Ge at 2.60 Å."}], "run_times": ["r²SCAN+rVV10 single point in our DFT code (48 atoms): 17 s on 4 vCPUs (AMD EPYC).", "r²SCAN+rVV10 rough relaxations of the search, up to eight in turn, in our DFT code, 21 runs (49 atoms): 82 to 8,852 s each on 4 vCPUs (AMD EPYC 9755).", "relaxations with a learned potential, and not DFT (49 atoms): 2 s on one shared H100.", "r²SCAN+rVV10 single point in our DFT code, 6 runs (100 to 101 atoms): 32 to 166 s each on 16 vCPUs (AMD EPYC, AMD EPYC 9755, Intel Xeon).", "r²SCAN+rVV10 relaxation in our DFT code, 12 runs (101 atoms): 104 to 655 s each on 16 vCPUs (AMD EPYC 9755, Intel Xeon 6975P-C).", "HSE06 single point in our DFT code (100 atoms): 12 s on one H200.", "HSE06 relaxation in our DFT code, 12 runs (101 atoms): 12 to 50 s each on one H100.", "HSE06 search for a lower electronic state in our DFT code, 6 runs (101 atoms): 24 to 33 s each on one H100.", "r²SCAN+rVV10 search for a lower electronic state in our DFT code, 6 runs (101 atoms): 232 to 448 s each on 16 vCPUs (AMD EPYC 9755).", "screened hybrid single point in our DFT code (100 atoms): 23 s on one H200.", "screened hybrid single point with a search for a lower electronic state in our DFT code, 4 runs (101 atoms): 37 to 72 s each on one H100.", "rev-vdW-DF2 single point in our DFT code (100 atoms): 49 s on 16 vCPUs (Intel Xeon).", "rev-vdW-DF2 relaxation with a search for a lower electronic state in our DFT code, 4 runs (101 atoms): 140 to 359 s each on 16 vCPUs (AMD EPYC 9755).", "r²SCAN+rVV10 spin–orbit single point in our DFT code (100 atoms): 9 s on one H200.", "r²SCAN+rVV10 spin–orbit single point with a search for a lower electronic state in our DFT code, 4 runs (101 atoms): 11 to 34 s each on one H100.", "r²SCAN+rVV10 single point in our DFT code (196 atoms): 10 s on one H200.", "r²SCAN+rVV10 relaxation in our DFT code, 4 runs (197 atoms): 21 to 49 s each on one H100."]}